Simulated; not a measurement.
{"formula": "C10H18AgN3O6", "space_group": "P-1", "property": "band gap under pressure", "method": {"name": "r²SCAN+rVV10, from cells of slightly less and more volume with the shape and atoms relaxed, at 0 K", "program": "dft", "known_error": "In our tests of r²SCAN on nine mostly stiff crystals without moments, the gap's dE/d ln V was on average 1.0 eV from the measured one and its dE/dP 7 meV per GPa, though a soft crystal's error per GPa can be many times that."}, "notes": ["Its molecules, chains or layers are only weakly bound to one another, so the modulus, and any slope per GPa, is rough.", "The remaining notes are on the crystal's structure and ground state.", "r²SCAN+rVV10 puts Cu's and Ag's filled d levels too high, so such a compound's gap is typically 0.6 to 1.1 eV too narrow, and can close."], "caution": "Some of these results are doubtful; see the notes after them.", "values": {"gap_slope_with_pressure_meV_per_GPa": -57.1, "gap_slope_with_log_volume_eV": 0.91, "least_direct_gap_slope_with_log_volume_eV": 0.91, "hydrostatic_bulk_modulus_GPa": 16.0}, "structure": {"cell": {"a": 7.418, "b": 8.347, "c": 11.6, "alpha": 69.39, "beta": 79.29, "gamma": 86.1}, "sites": [["Ag", "2i", 0.1775, 0.413, 0.2999], ["C", "2i", 0.0986, 0.2447, 0.9563], ["C", "2i", 0.0628, 0.1143, 0.8065], ["C", "2i", 0.119, 0.8301, 0.1869], ["C", "2i", 0.086, 0.7062, 0.0354], ["C", "2i", 0.2207, 0.294, 0.0295], ["C", "2i", 0.171, 0.1528, 0.878], ["C", "2i", 0.1971, 0.7418, 0.1068], ["C", "2i", 0.2079, 0.671, 0.7211], ["C", "2i", 0.4121, 0.7137, 0.6837], ["C", "2i", 0.5396, 0.185, 0.2405], ["O", "2i", 0.1558, 0.2668, 0.1427], ["O", "2i", 0.1517, 0.9017, 0.3572], ["O", "2i", 0.2144, 0.0769, 0.5196], ["O", "2i", 0.3718, 0.3595, 0.9691], ["O", "2i", 0.3927, 0.8246, 0.252], ["O", "2i", 0.3644, 0.3295, 0.577], ["N", "2i", 0.1254, 0.6064, 0.6394], ["N", "2i", 0.2272, 0.8555, 0.2684], ["N", "2i", 0.4718, 0.4426, 0.2967], ["H", "2i", 0.086, 0.077, 0.5563], ["H", "2i", 0.1159, 0.0415, 0.7469], ["H", "2i", 0.1306, 0.7839, 0.7275], ["H", "2i", 0.2219, 0.0339, 0.4514], ["H", "2i", 0.1432, 0.6378, -0.0268], ["H", "2i", 0.1518, 0.6905, 0.55], ["H", "2i", 0.1837, 0.5746, 0.8146], ["H", "2i", 0.187, 0.4944, 0.6357], ["H", "2i", 0.3133, 0.1129, 0.8736], ["H", "2i", 0.3946, 0.1515, 0.2657], ["H", "2i", 0.3414, 0.7079, 0.0972], ["H", "2i", 0.3132, 0.2528, 0.5446], ["H", "2i", 0.5237, 0.5296, 0.2108], ["H", "2i", 0.4832, 0.4925, 0.3634], ["H", "2i", 0.3796, 0.9323, 0.7433], ["H", "2i", 0.4437, 0.2566, 0.6317], ["H", "2i", 0.5622, 0.2606, 0.1408], ["H", "2i", 0.4418, 0.7903, 0.5841]], "relaxed_in": "r²SCAN+rVV10", "starting_structure": "a measured one from the Crystallography Open Database"}, "ground_state": {"method": "r²SCAN+rVV10", "program": "dft", "energy_above_hull_meV_per_atom": 253, "band_gap_eV": 1.04, "magnetic_order": "none"}, "notes_on_the_results": {"notes": ["With 2% less and more volume (steps of 0.02 in ln V), and the shape and atoms relaxed, the pressure changes by +0.34 and −0.29 GPa, which is a bulk modulus of 16.0 GPa. Each 1% of volume changes a by 0.04%, b by 0.56% and c by 0.30%, and the angles too.", "The r²SCAN+rVV10 gap changes by −19 meV when squeezed and by +17 meV when stretched, so dE/d ln V is 0.91 eV and dE/dP is −57.1 meV per GPa.", "The gap stays direct, so the least direct gap has nearly the same slope.", "A slope of under 1 eV in the volume is within the method's error, so even its sign is unsure.", "The remaining notes are on the crystal's structure and ground state.", "The crystal's relaxation moved far from the starting structure.", "Its volume ends 8% smaller and its cell's c ends 17% shorter than in the measured structure from which it began. The calculation leaves out thermal and zero-point expansion."]}, "run_times": {"this_property": ["r²SCAN+rVV10 relaxation in a fixed cell, 11 runs (76 atoms, 72 k-points): from 40 s (1 step) to 3.2 min (11 steps) on 16 vCPUs, summing to 21 min.", "r²SCAN+rVV10 single point with band energies, 3 runs (76 atoms, 18 k-points): from 21 s (bands at 55 k-points) to 29 s (bands at 60 k-points) on 16 vCPUs, summing to 77 s.", "Together these used 5.9 vCPU-hours."]}}